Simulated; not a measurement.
{"formula": "AlNbO4", "space_group": "Pbcn", "property": "electronic permittivity and Born charges", "method": {"name": "HSE06 perturbation theory, with the ions held, on the structure from r²SCAN", "program": "dft", "known_error": "In our tests of HSE06 on 19 crystals without moments, the electronic permittivity was typically 2% from the measured one, and at worst 35% too low."}, "notes": ["The indices and the reflectance, at normal incidence, hold well below the gap and above the vibrations, and the polarisability is by Clausius and Mossotti's relation. A single permittivity is a mean over directions, and the single index and the reflectance follow from the mean electronic permittivity. The principal indices are listed lowest first, and the birefringence is their spread.", "Tensors have x along a and y in the plane of a and b, and a Born tensor is that of the atom at its site's listed position, with a row for each direction of the field. An element's sites are numbered in the structure's order.", "The structure's stability wasn't tested in HSE06.", "The remaining notes are on the crystal's structure and ground state.", "In a wide-gap oxide of Ti, V, Nb, Ta, Mo or W, the gap in r²SCAN is typically 0 to 15% below the measured edge of absorption, by our tests."], "structure": {"cell": {"a": 4.478, "b": 11.299, "c": 4.759}, "sites": [["Al", "4c", 0, 0.0662, 0.25], ["Nb", "4c", 0, 0.3331, 0.25], ["O", "8d", 0.2266, 0.1869, 0.0806], ["O", "8d", 0.2324, 0.0572, 0.5773]], "relaxed_in": "r²SCAN", "starting_structure": "a guess, made by putting other elements into another crystal's structure, and relaxing or resizing it with learned potentials"}, "values": {"electronic_permittivity": 4.69, "refractive_index": 2.16, "principal_refractive_indices": [2.094, 2.163, 2.235], "birefringence": 0.141, "reflectance_below_the_gap": 0.135, "electronic_polarisability_Å3_per_formula_unit": 7.92, "electronic_permittivity_tensor": [[5.0, 0, 0], [0, 4.38, 0], [0, 0, 4.68]], "born_charges_e": [{"site": "Al", "mean": 3.64, "tensor": [[3.76, 0, 0.16], [0, 3.8, 0], [0.28, 0, 3.36]]}, {"site": "Nb", "mean": 6.92, "tensor": [[7.54, 0, 0.38], [0, 6.06, 0], [-0.08, 0, 7.16]]}, {"site": "O1", "mean": -2.77, "tensor": [[-2.92, 0.85, 1.68], [0.52, -2.23, -0.52], [1.62, -0.64, -3.14]]}, {"site": "O2", "mean": -2.51, "tensor": [[-2.72, -1.24, -0.78], [-1.23, -2.7, -0.59], [-0.84, -0.56, -2.12]]}]}, "ground_state": {"method": "r²SCAN", "program": "dft", "energy_above_hull_meV_per_atom": 17, "magnetic_order": "none"}, "notes_on_the_results": {"notes": ["The remaining notes are on the crystal's structure and ground state.", "The crystal lies 17 meV per atom above another structure of this formula, one from the Materials Project in space group C2/m."]}, "run_times": {"this_property": ["HSE06 single point (24 atoms, 12 k-points): 12 s on 16 vCPUs (AMD EPYC).", "HSE06 DFPT permittivity and Born charges with their ground state (24 atoms, 12 k-points, further k-points of its own for the field's response): 65 s on 16 vCPUs (AMD EPYC).", "Together these used 21 vCPU-minutes."]}}